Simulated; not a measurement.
{"formula": "C12H8Cl2N4Pd", "space_group": "P2_1/c", "property": "electric field gradients and quadrupole couplings", "method": {"name": "r²SCAN+rVV10", "program": "dft", "known_error": "In our tests on 74 crystals, 83 quadrupole couplings of various elements lay typically 10% from the measured ones, and within 25% four times in five, though small ones can be far off."}, "notes": ["The gradients are for atoms at rest. Vzz is the tensor's principal value of largest size. A coupling is the size of eQVzz/h, for the isotope's tabulated quadrupole moment Q (Stone, IAEA, INDC(NDS)-0833, 2021). A site's number counts its element's sites in the structure's order.", "Our tests had no ²H, and no ¹⁴N in a molecule. Where water or a CH₃, NH₃ or NH₄ group turns, a measured coupling is an average, and can be far smaller."], "caution": "Some of these results are doubtful; see the notes after them.", "structure": {"cell": {"a": 3.78, "b": 25.669, "c": 7.373, "beta": 108.25}, "sites": [["Pd", "2a", 0, 0, 0], ["C", "4e", 0.0552, 0.1566, 0.8273], ["C", "4e", 0.1062, 0.1099, 0.925], ["C", "4e", 0.2037, 0.6584, 0.8557], ["C", "4e", 0.2692, 0.7052, 0.9645], ["C", "4e", 0.3337, 0.5682, 0.8262], ["C", "4e", 0.4004, 0.6135, 0.9335], ["N", "4e", 0.0854, 0.5668, 0.6506], ["N", "4e", 0.3289, 0.7423, 0.058], ["H", "4e", 0.2147, 0.1907, 0.8907], ["H", "4e", 0.3066, 0.1055, 0.0657], ["H", "4e", 0.3959, 0.1127, 0.4257], ["H", "4e", 0.4828, 0.5326, 0.8792], ["Cl", "4e", 0.1198, 0.5428, 0.2485]], "relaxed_in": "r²SCAN+rVV10", "starting_structure": "a measured one from the Crystallography Open Database"}, "values": {"sites": {"Pd": {"Vzz_1e21_V_per_m2": null}, "C1": {"Vzz_1e21_V_per_m2": 3.23, "asymmetry": 0.34}, "C2": {"Vzz_1e21_V_per_m2": -3.07, "asymmetry": 0.91}, "C3": {"Vzz_1e21_V_per_m2": -2.45, "asymmetry": 0.62}, "C4": {"Vzz_1e21_V_per_m2": -3.48, "asymmetry": 0.04}, "C5": {"Vzz_1e21_V_per_m2": -3.21, "asymmetry": 0.97}, "C6": {"Vzz_1e21_V_per_m2": 3.18, "asymmetry": 0.27}, "N1": {"Vzz_1e21_V_per_m2": -4.66, "asymmetry": 0.23, "isotope": "14N", "quadrupole_coupling_size_MHz": 2.3, "highest_NQR_line_MHz": 1.86}, "N2": {"Vzz_1e21_V_per_m2": -8.45, "asymmetry": 0.03, "isotope": "14N", "quadrupole_coupling_size_MHz": 4.17, "highest_NQR_line_MHz": 3.16}, "H1": {"Vzz_1e21_V_per_m2": 2.76, "asymmetry": 0.07, "isotope": "2H", "quadrupole_coupling_size_MHz": 0.191, "highest_NQR_line_MHz": 0.146}, "H2": {"Vzz_1e21_V_per_m2": 2.76, "asymmetry": 0.08, "isotope": "2H", "quadrupole_coupling_size_MHz": 0.19, "highest_NQR_line_MHz": 0.147}, "H3": {"Vzz_1e21_V_per_m2": 2.81, "asymmetry": 0.05, "isotope": "2H", "quadrupole_coupling_size_MHz": 0.194, "highest_NQR_line_MHz": 0.148}, "H4": {"Vzz_1e21_V_per_m2": 2.74, "asymmetry": 0.07, "isotope": "2H", "quadrupole_coupling_size_MHz": 0.19, "highest_NQR_line_MHz": 0.145}, "Cl": {"Vzz_1e21_V_per_m2": 18.4, "asymmetry": 0.04, "Vzz_axis": "towards a neighbouring Pd", "isotope": "35Cl", "quadrupole_coupling_size_MHz": 36.3, "highest_NQR_line_MHz": 18.2}}}, "ground_state": {"method": "r²SCAN+rVV10", "program": "dft", "energy_above_hull_meV_per_atom": 314, "magnetic_order": "none"}, "notes_on_the_results": {"notes": ["In 10²¹ V/m², Vzz comes out as −15.0 (asymmetry 0.10) at Pd. That isn't given as a value, since it's what is left of large parts that cancel, on which our codes have disagreed.", "Among the atoms of Cl, Vzz lies along 2 different directions.", "By Löwdin's projections, Cl's p orbital along the axis of Vzz holds 1.65 electrons, and the two across it 1.95 each on average. These counts move charge from anions to cations, so they compare only between sites with like neighbours, and to about 0.03 electron. In our tests such counts followed large changes of a gradient, but not always those of about 10%.", "Where the asymmetry is near 1, Vzz's sign and axis say little.", "The remaining notes are on the crystal's structure and ground state.", "In our tests on crystals of molecules, so narrow a gap in r²SCAN+rVV10 was typically 25 to 40% narrower than HSE06's."]}, "run_times": {"this_property": ["r²SCAN+rVV10 single point with electric field gradients (54 atoms, 60 k-points): 28 s on 16 vCPUs (AMD EPYC).", "r²SCAN+rVV10 single point (54 atoms, 60 k-points): 66 s on 16 vCPUs (Intel Xeon).", "Together these used 25 vCPU-minutes."]}}